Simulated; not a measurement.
{"formula": "Rh6GeB3", "space_group": "P2_1/m", "property": "Bader charges", "method": {"name": "r²SCAN, with Bader's analysis of the density", "program": "our DFT code", "known_error": "In our tests on over 100 crystals, our DFT code's and VASP's mean charges of an element differed by 0.01 e in the median, and by about 0.3 e at most, in perchlorates, where our DFT code's match a calculation with all the electrons."}, "notes": ["Sites are numbered by element in the order of the structure's list, and are given only where an element's atoms differ by 0.05 e or more.", "A Bader charge is not an oxidation state: in a salt it's usually smaller, and in an alloy it also counts how the atoms share the space.", "Our own script averages the atoms' charges, and gives any maximum of the density on a bond between two like atoms of a non-metal or metalloid to those atoms.", "Electrons between the atoms, as in an electride, count as an atom's unless the density has a maximum there."], "values": {"mean_charges_e": {"Rh": -0.14, "Ge": 0.42, "B": 0.14}, "charges_of_unlike_sites_e": {"Rh1": -0.11, "Rh2": -0.23, "Rh3": -0.13, "Rh4": -0.17, "Rh5": -0.14, "Rh6": -0.08}, "mean_basin_volumes_Å3": {"Rh": 14.9, "Ge": 12.8, "B": 6.6}}, "structure": {"cell": {"a": 8.699, "b": 3.305, "c": 8.963, "beta": 108.97}, "sites": [["Rh", "2e", 0.0492, 0.25, 0.3928], ["Rh", "2e", 0.1, 0.25, 0.9438], ["Rh", "2e", 0.2644, 0.25, 0.6936], ["Rh", "2e", 0.4453, 0.25, 0.1357], ["Rh", "2e", 0.5893, 0.25, 0.4528], ["Rh", "2e", 0.7784, 0.25, 0.7536], ["Ge", "2e", 0.7041, 0.25, 0.0813], ["B", "2e", 0.0701, 0.25, 0.1667], ["B", "2e", 0.5175, 0.25, 0.6845], ["B", "2e", 0.8364, 0.25, 0.471]], "relaxed_in": "r²SCAN", "starting_structure": "a calculated one from the Alexandria database"}, "ground_state": {"method": "r²SCAN", "program": "our DFT code", "energy_above_hull_meV_per_atom": 47, "magnetic_order": "none"}, "run_times": {"this_property": ["Our DFT code, r²SCAN single point with Bader charges (20 atoms, 390 k-points): 52 s on 16 vCPUs (Intel Xeon)."]}}